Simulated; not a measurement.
{"material": "amorphous As₂₇Sb₁₂Se₅₁.₂Te₉.₈", "family": "chalcogenide glasses", "design": {"Ge": 0, "As": 27, "Sb": 12, "Si": 0, "Ga": 0, "chalcogens": {"Se": 84, "Te": 16}}, "nominal_atomic_percent": {"As": 27, "Sb": 12, "Se": 51.24, "Te": 9.76}, "method": "One small cell of this glass, which a learned potential quenched from the melt. r²SCAN-D3 in the DFT code relaxed the atoms without spin, in a cell whose volume the potential had set, and HSE06 was run on the result. A gap lies between a cell's highest filled and lowest empty levels at Γ. The gap without tail states leaves about four orbitals per hundred atoms out of each band. The formation energy is from the elements' crystals, with no correction. The quench is many orders of magnitude faster than any real melt's, and the glass has no hydrogen or pores, so a deposited film may be denser or lighter. This composition may crystallise or unmix when it is really melted. In tests r²SCAN-D3 lowered the potential's resting cells by 20 to 75 meV/atom, so the potential's structures are approximate. No glass with Sb and without Ge was compared with measurements. In such selenides this potential has given Sb four Se at 2.72 Å, where measured Ge–Ga–Sb–Se glasses have three at 2.58 Å, so this network may be its artefact.", "check_against_measurements": "None of these values has been checked against measurements.", "atoms_in_the_cell": {"As": 22, "Sb": 10, "Se": 42, "Te": 8}, "shows_crystalline_order": false, "formation_energy_ev_per_atom": -0.059, "relaxation": {"converged": true, "steps": 19, "energy_change_ev": -2.656, "largest_force_left_ev_per_angstrom": 0.055}, "structure_from_the_learned_potential": {"cubic_cell_side_angstrom": 13.657, "positions_angstrom": {"As": [[9.124, 4.948, 3.911], [12.686, 0.323, 6.754], [3.828, 11.835, 3.938], [6.823, 12.659, 5.157], [5.194, 8.072, 8.685], [12.728, 6.806, 7.518], [11.107, 8.001, 13.057], [1.351, 10.821, 13.644], [1.048, 9.204, 5.177], [1.066, 1.886, 9.479], [11.276, 4.898, 6.676], [1.494, 3.52, 4.41], [9.214, 8.794, 3.8], [4.073, 1.355, 5.679], [12.22, 6.964, 10.989], [3.676, 1.285, 12.052], [4.86, 9.753, 13.069], [2.238, 10.88, 8.118], [2.758, 8.475, 2.174], [10.035, 13.414, 4.242], [5.048, 4.781, 8.841], [8.969, 0.173, 0.491]], "Sb": [[9.452, 10.1, 10.866], [6.109, 11.711, 9.919], [8.616, 5.289, 9.47], [1.277, 4.511, 12.227], [6.166, 7.034, 2.672], [5.716, 1.752, 1.311], [13.432, 2.329, 1.518], [11.649, 10.923, 2.117], [11.028, 3.238, 12.215], [12.662, 6.306, 3.825]], "Se": [[11.295, 1.595, 5.214], [3.949, 3.782, 12.153], [1.585, 4.109, 2.039], [6.754, 4.743, 3.776], [8.855, 7.939, 12.205], [11.175, 7.956, 9.044], [0.873, 12.399, 11.8], [1.045, 5.69, 5.346], [10.319, 0.693, 12.21], [7.001, 3.411, 8.649], [3.702, 6.752, 3.554], [10.754, 3.885, 8.78], [3.613, 11.552, 0.492], [5.96, 0.806, 12.539], [5.71, 6.498, 10.478], [3.6, 7.744, 0.027], [11.452, 3.922, 1.067], [12.324, 8.367, 5.622], [4.768, 11.852, 6.196], [1.189, 4.272, 9.645], [10.981, 13.591, 1.94], [11.516, 0.425, 8.881], [2.967, 0.438, 3.728], [8.95, 10.291, 1.98], [11.491, 10.356, 12.692], [5.497, 6.332, 7.029], [11.426, 11.54, 4.702], [8.267, 2.216, 1.539], [9.261, 6.07, 6.106], [6.016, 12.156, 2.933], [6.963, 8.553, 4.623], [6.433, 1.393, 5.102], [9.547, 6.8, 2.357], [0.933, 11.396, 6.145], [3.98, 10.022, 10.867], [0.514, 2.04, 12.689], [0.548, 12.002, 1.873], [3.817, 3.665, 5.001], [5.082, 4.186, 0.581], [7.723, 0.088, 8.849], [0.704, 2.01, 7.09], [7.583, 11.463, 12.052]], "Te": [[2.173, 8.356, 7.391], [7.378, 9.608, 8.397], [3.644, 1.184, 9.43], [0.881, 8.186, 11.079], [0.158, 7.846, 1.733], [8.427, 4.273, 12.121], [9.713, 12.368, 8.198], [0.192, 10.747, 9.963]]}}, "structure_relaxed_by_dft": {"cubic_cell_side_angstrom": 13.657, "positions_angstrom": {"As": [[9.333, 5.206, 4.058], [12.885, 0.434, 6.593], [3.509, 11.601, 3.88], [6.768, 12.115, 4.727], [5.04, 8.101, 8.558], [12.712, 6.485, 7.897], [10.715, 8.135, 12.976], [1.379, 11.007, 13.619], [1.406, 8.661, 5.862], [0.788, 1.959, 9.747], [11.163, 4.835, 6.807], [1.779, 3.283, 4.617], [9.346, 9.089, 4.052], [4.431, 1.052, 5.511], [12.073, 6.781, 11.341], [3.623, 1.403, 11.999], [5.024, 9.954, 13.057], [2.331, 10.707, 8.565], [3.036, 8.644, 2.244], [10.235, 13.458, 4.316], [4.805, 4.799, 8.717], [9.098, 0.101, 0.187]], "Sb": [[9.439, 10.493, 10.599], [6.052, 11.729, 9.53], [8.425, 5.281, 9.507], [1.142, 4.677, 12.608], [6.408, 7.227, 2.626], [5.748, 1.352, 1.008], [13.358, 2.171, 1.709], [11.681, 11.044, 1.904], [11.096, 3.341, 12.208], [13.212, 5.934, 3.781]], "Se": [[11.456, 1.706, 5.106], [3.821, 4.015, 12.41], [1.345, 4.252, 2.349], [6.994, 4.876, 3.611], [8.706, 8.25, 11.644], [11.156, 7.688, 9.287], [0.779, 12.656, 11.924], [1.305, 5.397, 5.642], [10.018, 0.967, 11.812], [6.701, 3.377, 8.937], [3.986, 6.897, 3.575], [10.399, 3.713, 8.794], [3.657, 11.761, 0.295], [5.974, 1.242, 12.033], [5.228, 6.563, 10.377], [3.772, 7.949, 0.059], [11.307, 3.698, 1.155], [12.67, 7.94, 5.923], [4.758, 11.635, 5.974], [1.18, 4.367, 10.045], [11.17, 13.588, 1.432], [11.253, 0.031, 8.335], [2.916, 0.294, 3.777], [8.935, 10.562, 2.233], [11.361, 10.421, 12.588], [5.479, 6.331, 6.965], [11.844, 11.728, 4.559], [8.238, 2.022, 1.356], [9.305, 6.249, 6.241], [5.647, 11.498, 2.683], [7.101, 8.566, 4.746], [6.566, 0.916, 4.408], [9.769, 7.113, 2.634], [1.239, 11.0, 6.375], [4.234, 9.921, 10.831], [0.5, 2.005, 12.946], [0.652, 12.229, 1.853], [4.115, 3.422, 4.959], [4.767, 3.878, 0.912], [7.517, 13.598, 7.934], [0.193, 2.5, 7.483], [7.526, 11.902, 11.65]], "Te": [[1.722, 8.094, 8.522], [7.422, 9.533, 8.368], [3.33, 1.225, 9.434], [0.823, 7.724, 11.693], [0.391, 8.14, 2.232], [8.678, 4.792, 12.303], [9.49, 12.48, 6.92], [0.177, 11.501, 9.769]]}}, "run_times": ["a learned potential's quench at 0.5 K/ps in LAMMPS, 4 melts to a run, 4 runs (400 atoms): 4,190 to 6,364 s each on 4 vCPUs (AMD EPYC, Intel Xeon).", "a learned potential's quench of 6 small cells in LAMMPS (82 atoms): 231 s on 4 vCPUs (AMD EPYC).", "r²SCAN-D3 relaxation, 6 runs (78 to 82 atoms): 189 to 776 s each on 16 vCPUs (AMD EPYC, Intel Xeon).", "r²SCAN-D3 single point, 6 runs (78 to 82 atoms): 10 to 31 s each on 16 vCPUs (AMD EPYC, Intel Xeon).", "HSE06 single point, 6 runs (78 to 82 atoms): 33 to 82 s each on 16 vCPUs (AMD EPYC, Intel Xeon)."]}